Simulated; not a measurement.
{"formula": "MoSi2", "space_group": "P6_222", "property": "point defect", "of": {"defect": "Al on Si's site"}, "method": {"name": "DD-RSH-CAM supercell at one k-point, with the atoms relaxed from where r²SCAN left them after a search in PBEsol, and corrected for its size, with r²SCAN's changes of energy in a larger supercell of 162 atoms", "program": "VASP 6.6.1, with our DFT code for the band gap and the permittivities, and pydefect 0.10.1 for the correction", "known_error": "Four deep acceptors' levels were 0.4 to 1.2 eV deeper than measured; those tests had no larger supercell and no relaxation in the hybrid."}, "notes": ["Charges from +1 to −1 were calculated, in a supercell of 72 atoms whose images lie 10.3 Å apart. There, at one mean-value k-point, away from Γ, VASP relaxed eight defect structures with PBEsol, and then, with r²SCAN, the best at each charge that the defect held. A relaxation stops, often at its first step in the second functional, once it is predicted to gain under 4 meV more in the first or 8 meV in the second, and that gain is counted. One that runs out of steps may have up to 50 meV left. The size correction (after Kumagai and Oba) uses a static permittivity of 47 to 55 by axis.", "Only the nearest neighbours are listed, so longer bonds may be left out.", "A shallow level's depth isn't the hybrid's own, since the model takes its mass and permittivity from the study in r²SCAN.", "The remaining notes are on the crystal's structure and ground state.", "A real form can lie above another if it is made at high pressure or temperature. DFT can also misrank two forms, as r²SCAN puts rutile above anatase, and hcp Co above bcc.", "In an intermetallic compound, boride, carbide or silicide of a transition metal, the gap in r²SCAN can be too wide as well as too narrow."], "caution": "Some of these results are doubtful; see the notes after them.", "values": {"host_band_gap_eV": 0.37, "stable_charges": [0, -1], "transition_levels": [{"charges": "0/-1", "above_valence_band_eV": 0.0, "below_conduction_band_eV": 0.37, "kind": "shallow acceptor"}]}, "structure": {"cell": {"a": 4.584, "c": 6.576}, "sites": [["Mo", "3c", 0.5, 0, 0], ["Si", "6i", 0.1639, 0.3278, 0]], "relaxed_in": "r²SCAN", "starting_structure": "a calculated one from the Materials Project"}, "ground_state": {"method": "r²SCAN", "program": "our DFT code", "energy_above_hull_meV_per_atom": 30, "magnetic_order": "none"}, "notes_on_the_results": {"notes": ["VASP then relaxed the perfect cell and two of the defect's structures in DD-RSH-CAM, on the same lattice. The perfect cell's atoms hardly moved. The valence-band top is the perfect cell's highest level, moved by r²SCAN's step from its k-point to the true top, and the gap of 0.4 eV is DD-RSH-CAM's by our DFT code. DD-RSH-CAM's share of exact exchange falls from 100% at short range to 4% at long range, which is the inverse of the crystal's electronic permittivity, and is half way between at 0.3 Å. Where a band edge is made of d levels whose shell isn't full, DD-RSH-CAM's gap can be far too wide: by 1 to 3 eV in the monoxides from MnO to NiO (Liu et al., 2020, J. Phys.: Condens. Matter 32, 015502). In our tests it is 0.7 eV too wide in TiO₂, whose shell is empty, and in LiCoO₂, whose cobalt has no moment, it is 6.5 eV where HSE06 gives 4.2.", "With r²SCAN, VASP also relaxed the states that are stable or nearly so in a larger supercell, of 162 atoms whose images lie 13.2 Å apart, and corrected them likewise. That changed their energies by +0.01 eV at −1. DD-RSH-CAM wasn't run in that cell, and its energies at those charges are given the same changes.", "As the Fermi level rises through the gap, the defect's charge goes from 0 to −1. (0/−1) is shallow: no deeper state of its hole was found, and a hydrogen-like model with a calculated band mass of 0.49 free-electron masses binds it by under 0.01 eV. No positive state was found to be stable in the gap.", "Counting from the valence-band top, the study from r²SCAN's energies, in HSE06's gap of 0.5 eV, has (0/−1) shallow, under 0.01 eV from the valence-band top by a hydrogen-like model.", "At a charge of −1, it has 5 Si at 2.55 to 2.66 Å and 5 Mo at 2.61 to 2.70 Å, where Si had 5 Si at 2.55 to 2.67 Å and 5 Mo at 2.57 to 2.67 Å.", "In DD-RSH-CAM some of the charge is in a band at a charge of 0, so that state is left out.", "The defect's own relaxation in DD-RSH-CAM gained 0.00 eV at −1.", "These further numbers aren't settled. A state at a charge of 0 isn't counted, since some of the charge is in a band. If it is counted, then by DD-RSH-CAM's own states, at 0 and −1, (0/−1) lies 0.18 eV inside the valence band. The energy of so spread a hole depends on the cell. At its one k-point, the perfect crystal's highest filled level lies 0.34 eV below the valence-band top, and the hole gains up to 0.08 eV by exchange with itself.", "The remaining notes are on the crystal's structure and ground state.", "The crystal lies 30 meV per atom above another structure of this formula, a measured one (COD 1010282) in space group I4/mmm."]}, "run_times": {"this_property": ["Our DFT code, r²SCAN DFPT permittivity and Born charges with their ground state (9 atoms, 384 k-points, 1,152-point k-mesh for the density and further k-points of its own for the field's response): 22 s on 16 vCPUs (AMD EPYC).", "Our DFT code, RPA@r²SCAN dielectric matrix at one q-point with its ground state (9 atoms, 2×2×2 k-mesh, 1,074 empty bands, 150 eV screening cutoff): 11 s on 16 vCPUs (AMD EPYC).", "Our DFT code, DD-RSH-CAM single point (9 atoms, 144 k-points): 15 s on 16 vCPUs (AMD EPYC).", "Our DFT code, DD-RSH-CAM's screened stand-in single point with band energies, 2 runs (9 atoms, 144 k-points): 20 s (bands at 1 k-point) and 54 s (bands at 5 k-points) on 16 vCPUs (AMD EPYC).", "Our DFT code, r²SCAN single point (9 atoms, 100 k-points): 3 s on 4 vCPUs (Intel Xeon 6975P-C).", "Our DFT code, HSE06 single point with band energies (9 atoms, 144 k-points, bands at 1 k-point): 24 s on 16 vCPUs (AMD EPYC).", "Our DFT code, r²SCAN single point with band energies (9 atoms, 245 k-points, bands at 4 k-points): 6 s on 4 vCPUs (AMD EPYC).", "Our DFT code, r²SCAN DFPT Γ-point phonons, permittivity and Born charges with their ground state (9 atoms, 384 k-points, 1,152-point k-mesh for the density and further k-points of its own for the field's response): 2.8 min on 4 vCPUs (Intel Xeon Platinum 8488C).", "pydefect, finite-size charge corrections, 9 runs: 2 s each on 4 vCPUs (AMD EPYC), summing to 18 s.", "Its runs, timed or not, include those on the perfect crystal, and the semilocal search for the defect's structures."]}}